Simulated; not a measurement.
{"formula": "Ag3NbO4", "space_group": "C2/c", "property": "spin–orbit splittings at the band edges", "method": {"name": "r²SCAN with spin–orbit coupling", "program": "dft", "known_error": "In our tests on 11 semiconductors with no atom heavier than tellurium, r²SCAN's split-off energies were typically 5% under the measured ones (in Carrier and Wei, arXiv:cond-mat/0403409), while its gaps are usually too narrow, and its spin splittings have had only one test against measurement (Sakano et al., arXiv:1205.3005)."}, "notes": ["The bands, and so the gap, were made self-consistent with spin–orbit coupling, with no atom moved.", "The crystal has an inversion, which with time reversal keeps every level twofold, so no band's spins are split.", "Coordinates of k are in the reciprocal axes of the conventional cell.", "The remaining notes are on the crystal's structure and ground state.", "r²SCAN puts Cu's and Ag's filled d levels too high, so such a compound's gap is typically 0.8 to 1.5 eV too narrow, and can close."], "values": {"r²SCAN_gap_without_the_coupling_eV": 1.25, "r²SCAN_gap_with_the_coupling_eV": 1.24, "valence_top_at": "near k = (1, 0.08, 0)", "conduction_bottom_at": "Γ", "valence_spin_splitting_meV": 0, "valence_spin_splitting_coefficient_α_eV_Å": 0, "conduction_spin_splitting_meV": 0, "conduction_spin_splitting_coefficient_α_eV_Å": 0}, "structure": {"cell": {"a": 10.09, "b": 5.09, "c": 10.668, "beta": 115.73}, "sites": [["Ag", "4a", 0, 0, 0], ["Ag", "8f", 0.2307, 0.4532, 0.0878], ["Nb", "4e", 0, 0.5197, 0.25], ["O", "8f", 0.0869, 0.309, 0.4088], ["O", "8f", 0.1386, 0.2702, 0.7286]], "relaxed_in": "r²SCAN", "starting_structure": "a calculated one from the Open Quantum Materials Database"}, "ground_state": {"method": "r²SCAN", "program": "dft", "energy_above_hull_meV_per_atom": 54, "magnetic_order": "none"}, "notes_on_the_results": {"notes": ["Without the coupling, neither edge is a threefold level that lies clear of the other bands, so no split-off energy is given."]}, "run_times": {"this_property": ["r²SCAN+SOC single point with band energies (16 atoms, 50 k-points, with a search for the band edges over many further k-points): 17 s on 16 vCPUs (AMD EPYC)."]}}